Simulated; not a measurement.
{"formula": "Rb4ThO4", "space_group": "C2/m", "property": "lattice thermal conductivity", "of": {"temperature_K": 600}, "method": {"name": "the phonons' Boltzmann equation with three-phonon, four-phonon and isotope scattering, and wave-like tunnelling between branches, on forces from r²SCAN", "program": "The DFT code, phono3py 4.13 and FourPhonon 1.3, with our own scripts for the force constants", "known_error": "In our tests near 300 K, some in PBEsol, crystals that were too anharmonic for this method or had imaginary modes came out at 0.3 to 4 times the measured value."}, "notes": ["The crystal is taken as perfectly ordered, and any mixing of its elements on one kind of site, as in a solid solution, would usually lower the conductivity, and greatly if their masses differ widely.", "An element's sites are numbered in the order in which the structure lists them.", "Wavevectors q are in the reciprocal axes of the conventional cell.", "The vibrations are calculated without spin–orbit coupling, which can shift them with such heavy atoms.", "The remaining notes are on the crystal's structure and ground state.", "The gap in r²SCAN is typically 20 to 30% too narrow, by our tests.", "With spin–orbit coupling a gap in r²SCAN is usually too narrow, so it needn't be nearer the real one than the gap without."], "caution": "Some of these results are doubtful; see the notes after them.", "structure": {"cell": {"a": 13.322, "b": 3.793, "c": 9.52, "beta": 120.59}, "sites": [["Rb", "4i", 0.2072, 0, 0.8162], ["Rb", "4i", 0.3834, 0, 0.5996], ["Th", "2a", 0, 0, 0], ["O", "4i", 0.1682, 0, 0.2499], ["O", "4i", 0.4306, 0, 0.0844]], "relaxed_in": "r²SCAN", "starting_structure": "a calculated one from the Alexandria database"}, "values": {"conductivity_W_per_m_K": null}, "ground_state": {"method": "r²SCAN", "program": "dft", "energy_above_hull_meV_per_atom": 15, "magnetic_order": "none"}, "notes_on_the_results": {"notes": ["The conductivity isn't settled, since at 600 K the calculated widths of its phonons are on average 8.7% of their frequencies, and we trust this perturbation theory only up to 8%. The fitted force constants give no imaginary phonon.", "The solution itself came to 1.30 W/(m K), as a mean over directions. That and the figures below may be far off, and count as no values. In our tests, crystals that were too anharmonic mostly came out at 0.4 to 0.9 times their measured conductivities, but CuI at 4 times. The force constants were fitted to the forces in 158 randomly displaced supercells, with Born charges found by perturbation theory with r²SCAN.", "By direction, the solution came to 0.91 W/(m K) along a, 2.06 along b and 0.84 along c, and its principal values are 0.83, 1.00 and 2.06. The lowest lies 16° from c.", "The heat capacity is 1.76 MJ/(m³ K). In displacements as large as classical thermal motion's, the cubic forces are 30% of the harmonic ones. The strongest bonds set that figure, which says little of a loosely held atom. Over all the modes, most of which carry little heat, the phonons' widths are on average 8.7% of their frequencies. Four-phonon collisions make 15% of the scattering of those that carry the heat.", "Half of the heat is carried by phonons below 36 cm⁻¹, and nine tenths below 213, in a spectrum that reaches 511. Half is carried by free paths of over 9.0 nm, in modes that hold 1.7% of the heat capacity. Half is carried by phonons that are faster than 1.8 km/s, and half by those that live longer than 4.8 ps. These medians follow whichever modes still carry the heat, so more scattering can raise them. Those figures are of the mean over directions. In the worst one, half of the heat is carried by modes that hold 0.38% of the heat capacity, and the carriers' velocities have a median component that way of 1.2 km/s, and their lifetimes a median of 8.1 ps. In the best, those are 1.7%, 1.7 km/s and 3.6 ps.", "By frequency, in steps of 50 cm⁻¹ from zero, the shares of the heat are 63, 22, 4, 1, 1, 2, 2 and 3%, with 3% above 400. By branch, counted from the lowest at each wavevector, the first 6 carry 23, 24, 23, 4, 2 and 3%, and the other 21 together 23%.", "These are the 8 modes with the largest shares of the heat on this mesh of 1,050 wavevectors, each with its number of equivalent wavevectors, its frequency, speed and lifetime, and their joint share: branch 3 at q = (0, 1/15, 1/7), ×4, 27 cm⁻¹, 3.8 km/s, 14 ps, 2.3%; branch 3 at q = (0, 1/15, 0), ×2, 25 cm⁻¹, 4.1 km/s, 16 ps, 2.0%; branch 1 at q = (1/5, 0, −1/7), ×2, 7 cm⁻¹, 1.9 km/s, 83 ps, 1.9%; branch 3 at q = (1/5, 0, −1/7), ×2, 16 cm⁻¹, 3.0 km/s, 29 ps, 1.7%; branch 3 at q = (1/5, 0, 0), ×2, 16 cm⁻¹, 2.7 km/s, 32 ps, 1.5%; branch 3 at q = (1/5, 1/15, 0), ×4, 28 cm⁻¹, 3.7 km/s, 9.1 ps, 1.4%; branch 2 at q = (1/5, 1/15, −1/7), ×4, 17 cm⁻¹, 2.2 km/s, 24 ps, 1.3%; branch 2 at q = (1/5, 1/15, 0), ×4, 17 cm⁻¹, 2.1 km/s, 23 ps, 1.2%. The modes nearest Γ also stand for the longer waves that the mesh misses, so their shares, and those of the lowest frequencies, depend on the mesh. The four-phonon rates are sampled at random, so the lifetime and share of a mode that is scattered mostly that way can be far off.", "It would be 17% higher without four-phonon scattering, the same with one isotope of each element, and 2% lower by relaxation times, which treat every collision as resisting the flow. Tunnelling between modes gives 19% of it, or 0.25 W/(m K), which is left out of the shares of the heat above. Our own correction for the longest sound waves, which phono3py's mesh samples poorly, gives 8% of the conductivity. In grains of 100 nm, whose walls scatter every phonon, it is 1.13 W/(m K), or 87% as much. That includes 0.25 W/(m K) of tunnelling, which was calculated again with the walls' scattering added to the modes' widths. Of the heat in those grains, tunnelling aside, half is carried below 46 cm⁻¹ and nine tenths below 267, and the lowest three branches carry 64%. With tunnelling, the conductivity within such a grain is 0.75 W/(m K) along a, 1.85 along b and 0.71 along c. Tunnelling isn't calculated again for the mean values without four-phonon scattering and with one isotope of each element, but is held at 0.25 W/(m K).", "By the fitted force constants, the lowest optical mode at Γ is 66 cm⁻¹, moving the atoms mostly along a, with 93% of its kinetic energy on Rb (56% on Rb2 and 37% on Rb1); and the lowest mode of the waves that double the cell, at q = (0, 0, 1/2), is 18 cm⁻¹, moving the atoms mostly along a, with 46% of its kinetic energy on Th, 44% on Rb (26% on Rb1 and 17% on Rb2) and 11% on O. Under 40 cm⁻¹ the fit can be off by tens of cm⁻¹, and can hide a weak instability. A mode can be low because its atoms are heavy, so these shares needn't show which atom is held most loosely.", "At 600 K its phonons are strongly damped. Heat then also shifts their frequencies, which is left out, and can change the value by a third or more.", "A separate calculation of its harmonic spectrum, by frozen waves, found no imaginary mode at its own wavevectors."]}, "run_times": {"this_property": ["Drawing of randomly displaced supercells: 2 s on 4 vCPUs (AMD EPYC).", "r²SCAN single point, 88 runs: from 6 s to 47 s (both of those: 45 atoms, 2×2×2 k-mesh) on 16 vCPUs, summing to 23 min.", "r²SCAN single point, 74 runs: from 10 s (27 atoms, 2×2×2 k-mesh) to 82 s (36 atoms, 9 k-points) on 4 vCPUs (Intel Xeon), summing to 38 min.", "r²SCAN DFPT permittivity and Born charges with their ground state (9 atoms, 81 k-points, further k-points of its own for the field's response): 11 s on 16 vCPUs (Intel Xeon).", "phono3py and FourPhonon, phonon Boltzmann transport with three-phonon scattering and randomly sampled four-phonon processes, after a fit of force constants to given forces (9 atoms, 1,050 three-phonon q-points): 4.5 min on 16 vCPUs (Intel Xeon).", "Together these used 10 vCPU-hours."]}}